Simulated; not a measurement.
{"formula": "Ru0.75Ge0.25O2", "space_group": "P4_2/mnm", "property": "random alloy", "of": {"alloy": "Ru1-xGexO2", "x": 0.25}, "method": {"name": "r²SCAN on a special quasirandom cell of 60 atoms, at 0 K and without the entropy of mixing", "program": "The DFT code, and icet 4.0 for the arrangement", "known_error": "We have no test on such alloys, and in our tests on six alloys of two metals, the mixing energy missed the measured or fitted one by 17 meV per atom on average, and by 48 in Cu–Au."}, "notes": ["In our tests on metals, r²SCAN made strong magnets' moments 14% too large on average, and gave moments to many that have no magnetic order, which can also shift a mixing energy.", "Without a U, r²SCAN's gap in a compound with moments on an open d shell can be several times too narrow, or missing.", "Spin–orbit coupling is left out, though it is strong on Ru, and can change or remove the moments, and with them the order and any gap.", "The distances are means over each shared site's 6 nearest atoms.", "Our list of phases has no other structure of this formula, so none was compared."], "structure": {"cell": {"a": 4.486, "c": 3.059}, "sites": [[{"Ru": 0.75, "Ge": 0.25}, "2a", 0, 0, 0], ["O", "4f", 0.3047, 0.3047, 0]], "relaxed_in": "r²SCAN", "starting_structure": "one between the relaxed RuO2 and GeO2, both begun in the structure of RuO2, which is a measured one from the Crystallography Open Database"}, "values": {"mixing_energy_meV_per_atom": 19.5, "interaction_parameter_eV_per_shared_site": 0.311, "formation_energy_eV_per_atom": -1.33, "net_spin_moment_μB_per_atom": null, "mean_sizes_of_spin_moments_in_atomic_spheres_μB": {"Ru": 0.91}, "density_g_per_cm3": 6.79, "volume_Å3_per_atom": 10.26, "volume_above_vegards_law_percent": 0.8, "mean_nearest_neighbour_distances_Å": {"Ru–O": 1.97, "Ge–O": 1.91}}, "ground_state": {"method": "r²SCAN", "program": "dft", "energy_above_hull_meV_per_atom": 19}, "notes_on_the_results": {"notes": ["The cell has no gap in r²SCAN, so HSE06 wasn't run.", "The mixing energy takes the end members on the cell's own k-points, and would be 19.5 meV per atom with them on their usual meshes. In our tests on small cells of metals, the k-points left errors of up to 4 meV per atom in the mixing energy.", "The cell's spins were started in the antiferromagnetic order that was found for RuO2. No other start was tried, so a lower state may exist, and a real alloy's spins may be disordered. The mixing energy is taken from each end member's own lowest state, which for GeO2 has no moments.", "The cell's net moment of 0.04 μB per atom doesn't count as a value, since it depends on how this one arrangement shares the atoms between the two directions of spin.", "The structure is the supercell's average, in RuO2's symmetry, and the atoms lie up to 0.10 Å from its sites. A learned potential took the relaxation's first steps, and DFT finished it.", "The formation energy is relative to diamond Ge, hcp Ru and O₂ molecules."]}, "run_times": {"this_property": ["r²SCAN single point, 13 runs: from 2 s (6 atoms, 648 k-points) to 2.1 min (12 atoms, 216 k-points, spin-polarised, light settings) on 4 vCPUs (AMD EPYC), summing to 5.2 min.", "r²SCAN single point, 4 runs: from 10 s (12 atoms, 216 k-points, spin-polarised, light settings) to 49 min (60 atoms, 168 k-points, spin-polarised) on 16 vCPUs (AMD EPYC), summing to 51 min.", "r²SCAN relaxation, 4 runs (6 atoms): from 2 s (175 k-points, 2 steps) to 14 s (588 k-points, 6 steps) on 4 vCPUs (AMD EPYC), summing to 23 s.", "r²SCAN relaxation, 2 runs (spin-polarised): 38 s (6 atoms, 588 k-points, 5 steps) and 90 min (60 atoms, 80 k-points, 7 steps) on 16 vCPUs.", "r²SCAN single point with band energies (6 atoms, 1,408 k-points, bands at 527 k-points, spin-polarised): 19 s on 16 vCPUs (AMD EPYC).", "r²SCAN single point with band energies, 2 runs (6 atoms, 160 k-points): 1 s (bands at 3 k-points) and 2 s (bands at 118 k-points) on 4 vCPUs (AMD EPYC).", "The learned potential PET-MAD, first guess at the structure, which DFT may not use (6 atoms): 15 s on 4 vCPUs (Intel Xeon).", "The learned potential PET-OMat, relaxations of the shaken end members, with the choice of their supercell (60 atoms): 23 s on 4 vCPUs (Intel Xeon).", "icet and the learned potential PET-OMat, search for a special quasirandom structure, and its relaxation to start DFT from (60 atoms): 24 s on 4 vCPUs (Intel Xeon).", "Together these used 38 vCPU-hours.", "Its runs, timed or not, include those on its pure end members."]}}